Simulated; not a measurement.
{"formula": "NbVO4", "space_group": "C2/c", "property": "band gap and magnetic moments under pressure", "method": {"name": "r²SCAN+U (U = 1 eV on V), from cells of slightly less and more volume with the shape and atoms relaxed, at 0 K", "program": "dft", "known_error": "In our tests of r²SCAN on nine mostly stiff crystals without moments, the gap's dE/d ln V was on average 1.0 eV from the measured one and its dE/dP 7 meV per GPa, though a soft crystal's error per GPa can be many times that, and those tests say nothing of a magnet's slopes."}, "notes": ["The remaining notes are on the crystal's structure and ground state.", "In our tests on oxides, the gap in r²SCAN with a U missed measured ones by 0.5 eV on average, and was about as often too wide as too narrow.", "r²SCAN+U can choose the wrong magnetic order, or give one to a crystal that really has none."], "caution": "Some of these results are doubtful; see the notes after them.", "structure": {"cell": {"a": 6.596, "b": 10.305, "c": 4.872, "beta": 132.5}, "sites": [["Nb", "4e", 0, 0.1314, 0.25], ["V", "4e", 0, 0.5975, 0.25], ["O", "8f", 0.199, 0.2905, 0.6786], ["O", "8f", 0.2384, 0.0357, 0.7364]], "relaxed_in": "r²SCAN+U (U = 1 eV on V)", "starting_structure": "a calculated one from the Materials Project"}, "values": {"gap_slope_with_pressure_meV_per_GPa": null, "gap_slope_with_log_volume_eV": null, "least_direct_gap_slope_with_log_volume_eV": null, "log_moment_slope_with_log_volume": 0.24, "hydrostatic_bulk_modulus_GPa": 162}, "ground_state": {"method": "r²SCAN+U", "program": "dft", "energy_above_hull_meV_per_atom": 78, "band_gap_eV": 1.05, "magnetic_order": "antiferromagnetic"}, "notes_on_the_results": {"notes": ["With 2% less and more volume (steps of 0.02 in ln V), and the shape and atoms relaxed, in the same magnetic order, the pressure changes by +3.63 and −2.87 GPa, which is a bulk modulus of 162 GPa. Each 1% of volume changes a by 0.35%, b by 0.68% and c by 0.21%, and the angles too.", "The r²SCAN+U gap changes by −106 meV when squeezed and by +119 meV when stretched. Those make no single slope. The squeezed side alone gives a dE/d ln V of 5.31 eV and the stretched side 5.97, and neither counts as a result.", "The least direct gap changes by −112 meV when squeezed and by +135 meV when stretched. Those make no single slope. The squeezed side alone gives a dE/d ln V of 5.61 eV and the stretched side 6.75, and neither counts as a result.", "The integral of the spin density's size, which is 0.34 μB per atom, changes by −0.52% when squeezed and by +0.43% when stretched, so d ln m/d ln V is 0.24.", "The remaining notes are on the crystal's structure and ground state.", "The crystal lies 78 meV per atom above another structure of this formula, one from OQMD in space group C2/m."]}, "run_times": {"this_property": ["r²SCAN+U relaxation in a fixed cell, 11 runs (24 atoms, 160 k-points, spin-polarised): from 27 s (3 steps) to 5.1 min (6 steps) on 16 vCPUs, summing to 15 min.", "r²SCAN+U single point with band energies, 3 runs (24 atoms, 160 k-points, spin-polarised): from 31 s (bands at 98 k-points) to 61 s (bands at 99 k-points) on 16 vCPUs, summing to 2.4 min.", "Together these used 4.7 vCPU-hours."]}}